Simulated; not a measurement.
{"formula": "Rb3Np2PuSe6", "space_group": "C2/m", "property": "refractive index and optical absorption", "method": {"name": "r²SCAN+rVV10 by independent particles, moved to HSE06's gap, without excitons, local fields, phonons or spin–orbit coupling", "program": "dft", "known_error": "We have no test on magnets, and in our tests on 54 other crystals with direct gaps over 1.2 eV, it missed the refractive index measured below the gap by 3% on average."}, "notes": ["Spin–orbit coupling, which is left out, splits a partly filled f shell, and may change the gap and this spectrum markedly.", "The onsets share the error of HSE06's gap. We have no test on such magnets, and in our tests on four magnetic dioxides of actinides HSE06 missed the measured gap by 0.3 eV on average.", "Coordinates of k are in the reciprocal axes of the conventional cell.", "The remaining notes are on the crystal's structure and ground state.", "A partly filled 5f shell has several states in r²SCAN, and a calculation can end in one that is up to 0.1 eV per atom above the lowest, with another gap and another ranking of the magnetic orders.", "The ground state's moments on neptunium and plutonium are the spins alone, without the orbital moments that spin–orbit coupling brings. The real moments on neptunium and plutonium, and their order, may be quite different, or they may vanish.", "r²SCAN puts the filled 5f levels of neptunium and plutonium too high and the empty ones too low, so the real gap may be much wider than r²SCAN's.", "r²SCAN+rVV10 can choose the wrong magnetic order, or give one to a crystal that really has none."], "caution": "Some of these results are doubtful; see the notes after them.", "values": {"refractive_index_at_long_wavelengths": 2.37, "electronic_permittivity": 5.61, "refractive_index_at_589_nm": 2.44, "refractive_index_at_589_nm_by_polarisation": {"along b": 2.29, "nearly perpendicular to the ab plane": 2.27, "at 5° from a": 2.78}, "birefringence_at_long_wavelengths": 0.382, "birefringence_at_589_nm": 0.512, "abbe_number": null, "onset_of_direct_absorption_at_1_per_μm_eV": 1.8, "onset_above_band_gap_eV": 0.09, "onset_of_direct_absorption_at_10_per_μm_eV": 1.87, "direct_absorption_at_589_nm_per_μm": 10, "efficiency_of_an_ideal_solar_cell_0.5_μm_thick_by_direct_absorption_percent": 25.3}, "structure": {"cell": {"a": 7.487, "b": 12.996, "c": 8.263, "beta": 107.54}, "sites": [["Rb", "2a", 0, 0, 0], ["Rb", "4g", 0, 0.3334, 0], ["Np", "4h", 0, 0.1669, 0.5], ["Pu", "2d", 0, 0.5, 0.5], ["Se", "4i", 0.2357, 0, 0.7014], ["Se", "8j", 0.233, 0.3331, 0.7007]], "relaxed_in": "r²SCAN+rVV10", "starting_structure": "a calculated one from the Alexandria database"}, "ground_state": {"method": "r²SCAN+rVV10", "program": "dft", "energy_above_hull_meV_per_atom": 0, "magnetic_order": "ferromagnetic"}, "notes_on_the_results": {"notes": ["Every transition is moved up by 1.14 eV, which makes the least direct gap 1.79 eV, as in HSE06. The band gap in HSE06 is 1.70 eV, and without phonons nothing is absorbed between the two.", "The transition across r²SCAN+rVV10's least direct gap, at the zone-boundary point k = (0.5, 0.5, −0.5), is forbidden or nearly so: its Kane energy 2|p|²/m is under 0.01 eV. The first transition at that point whose mean Kane energy is 1 eV or more lies 0.28 eV higher. But absorption is strong just above that gap, so the transition across the least direct gap doesn't describe the edge.", "Some polarisation reaches 1 per μm at 1.79 eV, and at 2.02 eV all of them do, a spread of 0.23 eV. The first polarisation lies along a and the last nearly perpendicular to the ab plane, 86° apart.", "Up to 9 eV, the mean ε₂, smoothed by 0.1 eV, has peaks of 2.6 at 2.0 eV, 5.4 at 5.5 eV and 6.9 at 8.4 eV.", "Light of 589 nm lies above the direct gap, so the index there is the real part of a complex one, which we haven't tested and which can change fast with the wavelength. The mean index doesn't rise from 656 nm to 486, where it is 3.00 and 2.47, so it has no Abbe number.", "Sunlight (AM1.5G) offers 22.4 mA/cm² above the band gap of 1.70 eV, of which a film 500 nm thick on a mirror, with no reflection at its front, absorbs 19.6 by direct transitions. With only the radiative loss of a perfect absorber with that gap, a film's efficiency would be 25.3%. That is as uncertain as the absorption near the edge.", "The shift exceeds the gap that it corrects, so the strength of the absorption near the edge is uncertain. Where that absorption is strong, the index is uncertain too, even at long wavelengths. In a magnet one shift for all transitions is crude, and those within an ion's own shell, which colour many such crystals, are missing. With Np and Pu, spin–orbit coupling could lower the edge by anything from almost nothing to about 1.2 eV, and no value from this spectrum is corrected for that. If p, d or f levels of Np and Pu form a band edge, spin–orbit coupling mixes them, which can brighten a weak or forbidden transition, though not one that parity forbids, and can shrink the spread between polarisations. r²SCAN+rVV10 misplaces the f levels of Np and Pu, so the transitions from or to them are unreliable."]}, "run_times": {"this_property": ["HSE06 single point with band energies, 2 runs (12 atoms, 3×3×3 k-mesh, bands at 7 k-points, spin-polarised): 18 to 46 min each on 16 vCPUs (AMD EPYC).", "PBEsol+U single point, 2 runs (12 atoms, 8 k-points, spin-polarised): 32 s to 4.1 min each on 4 vCPUs (Intel Xeon).", "PBEsol+U search for the lowest filling of the orbitals (12 atoms, 8 k-points, spin-polarised, light settings): 8.4 min on 4 vCPUs (Intel Xeon).", "r²SCAN+rVV10 single point with independent-particle optics (12 atoms, 128 k-points, 103 empty bands, k·p interpolation between the k-points, spin-polarised): 18 min on 32 vCPUs (Intel Xeon).", "r²SCAN+rVV10 single point with independent-particle optics (12 atoms, 128 k-points, 1 k-point for the optics, 56 empty bands, spin-polarised): 4.2 min on 16 vCPUs (AMD EPYC).", "Together these used 29 vCPU-hours."]}}